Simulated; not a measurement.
{"material": "amorphous SiO₂/largely crystalline HfO₂ with an oxide layer of 75% Al and 25% Ac", "family": "dipole layers between amorphous silica and largely crystalline hafnia", "design": {"dopant": "Ac", "codopant": "Al", "share": 75}, "added_cations_1e14_per_cm2": {"Ac": 1.81, "Al": 5.44}, "method": "Learned potentials made this structure. NEP89 quenched the two films, and PET-MAD relaxed them, and then, with every mass set to 25 u, melted the middle of the stack at 5000 K, held it at 3200 K for 4.5 ps, cooled it to 1400 K in 9 ps and then to 100 K, and relaxed it. r²SCAN at 500 eV (PAW, Γ point, dipole correction) then relaxed it for up to 12 steps, towards 0.12 eV/Å. Atoms tagged 0 stayed where the potentials put them, and those tagged 2 moved as one body. The undoped stacks' and crystalline oxides' values were calculated beforehand in the DFT code, with the same PAW files. A threshold shift is the vacuum step of a blank, which is the same stack with a layer of HfO₂, less this stack's.", "check_against_measurements": "This method missed its check: for six elements, differences between mean shifts were 0.32 V off, where 0.25 was allowed and predicting no change gives 0.44. That supports a large change's direction, and not its size. The other quantities are unchecked. No measured shift was compared for Ac. Measured with Al alone, in other stacks: +40 mV for each 10¹⁴/cm² (Suarez-Segovia et al., IEEE Electron Device Letters), and +0.12 V for 0.56 nm of its oxide (Zheng et al., IEEE Transactions on Electron Devices, 2022).", "limits": "There is no silicon channel, gate metal or fixed charge, and the layer was put at the interface by hand. The potentials have no explicit long-range electrostatics. PET-MAD's energies favour large dipoles more than r²SCAN's do, so it probably exaggerates differences between layers. The slab's free faces can set its gap. The melt's height is fixed by an assumed volume for each oxide, which the added thickness mostly repeats.", "note": "This is one small glass. Its step scatters from glass to glass by 0.6 to 1.2 V, depending on the layer, so only the mean of many is a prediction. A state's shares are as the DFT code divides it among the atoms, and another division would give other shares.", "zero_of_the_shifts": "The blank only adds HfO₂ to HfO₂, which should shift nothing, yet its vacuum step lies 0.26 ± 0.05 V from that of the stack with no layer, for an unknown cause. So the zero of these shifts is unsure by about that much, and those from the blank were mostly more negative than the measured ones. This layer's mean shift is negative from the blank and positive from the stack with no layer, so the calculation doesn't show which way it moves a threshold.", "threshold_shift_of_all_cells_V": {"mean": -0.082, "standard_error": 0.082, "cells": 128, "mean_from_the_stack_with_no_layer": 0.183}, "r2SCAN": {"vacuum_step_hafnia_less_silica_eV": -0.884, "slab_gap_eV": 3.745, "highest_filled_state_shares": {"O": 0.95, "Si": 0.01, "Hf": 0.04, "Al": 0.01, "Ac": 0.0}, "lowest_empty_state_shares": {"O": 0.49, "Si": 0.01, "Hf": 0.43, "Al": 0.03, "Ac": 0.04}, "threshold_shift_V": 0.117, "largest_force_left_eV_per_angstrom": 0.099, "dopants": {"Ac": {"effective_coordination_number": 5.59, "oxygen_bond_angstrom": 2.527, "share_of_its_oxygens_on_Si": 0.5, "share_of_its_oxygens_on_Hf": 0.33}, "Al": {"effective_coordination_number": 4.13, "oxygen_bond_angstrom": 1.79, "share_of_its_oxygens_on_Si": 0.45, "share_of_its_oxygens_on_Hf": 0.55}}, "Si_O_Si_bridges": 41, "oxygens_on_one_Si": 14, "O_O_bonds": 0}, "structure_from_the_learned_potentials": {"cell_angstrom": [10.5, 10.5, 29.0], "elements": "O Si Si O O Si Si O O Si O O O O O O Si Si O O O O O Si O O O O O Si O O Si Si Si O O O O O Si O Si O O Si O Si O O O O O O Si Si Si O Si O Si O O O O O Si Si Si O O O O O Hf O O O O O Hf O Hf O Hf O O O O Hf O O O O O Hf O Hf Hf O Hf O O Hf Hf O O O O Hf O O Hf O O Hf Hf O Hf Hf O Hf Hf O O O Hf O O O O Hf O Hf O O Hf Hf O O O O O O Al O Ac Ac Al O O O O O O Al O Al O Al O Al O O", "tags": "10001001011011011111001100001111101001110010110010011001110010110010011122221221212122121122222112222121121211221221121211111121211221122211111111111111111111111111", "positions_angstrom": [[0.764, 2.295, 10.551], [0.858, 0.258, 6.63], [0.683, 7.931, 6.282], [0.767, 7.976, 7.912], [7.098, 1.586, 13.295], [5.648, 7.048, 6.536], [1.409, 3.101, 6.695], [4.406, 6.022, 12.944], [6.904, 7.275, 5.484], [3.38, 2.616, 11.895], [2.427, 7.95, 15.345], [8.52, 2.298, 8.157], [7.08, 1.672, 10.567], [5.68, 10.382, 11.849], [2.857, 6.079, 8.002], [3.273, 10.455, 15.349], [2.883, 5.463, 13.161], [6.212, 1.405, 11.97], [8.757, 5.99, 12.138], [2.237, 9.252, 13.107], [10.346, 3.455, 6.437], [1.143, 9.414, 5.748], [1.66, 9.981, 10.492], [9.594, 9.425, 11.294], [4.306, 6.373, 5.881], [8.108, 4.556, 6.936], [7.948, 8.412, 7.569], [8.141, 2.042, 5.684], [8.026, 9.281, 11.626], [7.836, 2.777, 9.637], [8.557, 0.52, 15.175], [1.905, 7.673, 10.062], [5.174, 6.292, 11.525], [8.178, 8.204, 5.948], [6.473, 9.17, 11.147], [1.36, 10.481, 8.153], [1.685, 6.778, 5.754], [3.266, 2.887, 10.296], [6.388, 9.381, 9.559], [1.855, 6.53, 12.547], [8.206, 0.493, 6.238], [6.148, 6.028, 7.685], [10.138, 0.555, 19.063], [6.993, 0.261, 7.333], [0.025, 4.546, 13.739], [2.163, 9.424, 14.717], [1.627, 2.932, 8.282], [8.802, 3.104, 6.761], [9.9, 9.298, 9.699], [5.395, 8.51, 7.266], [6.852, 3.969, 9.187], [8.643, 3.679, 10.805], [4.025, 6.143, 10.37], [9.749, 0.4, 6.752], [2.838, 5.842, 6.408], [1.794, 3.342, 9.792], [8.027, 5.274, 10.949], [6.41, 5.283, 11.33], [6.639, 9.308, 8.001], [1.596, 1.596, 6.062], [1.199, 0.852, 11.249], [2.412, 4.269, 6.122], [5.765, 7.799, 11.562], [10.196, 0.418, 11.858], [9.667, 7.594, 5.759], [8.064, 9.692, 5.243], [2.587, 6.23, 9.596], [0.899, 9.18, 9.003], [7.376, 5.182, 8.253], [8.234, 5.947, 9.43], [2.366, 1.377, 12.265], [1.633, 4.945, 9.999], [4.626, 6.533, 21.946], [4.296, 8.283, 23.756], [3.148, 10.033, 23.331], [7.105, 4.783, 23.71], [8.476, 8.356, 19.773], [9.55, 8.286, 23.754], [7.148, 10.036, 21.751], [3.436, 1.515, 19.699], [0.484, 1.283, 22.224], [7.053, 9.53, 17.692], [5.741, 4.782, 22.232], [0.732, 1.348, 20.009], [3.151, 3.033, 23.328], [1.853, 4.788, 23.707], [3.411, 4.639, 19.786], [7.154, 6.527, 21.749], [3.184, 6.364, 17.696], [4.861, 1.656, 18.131], [4.624, 3.033, 21.938], [4.622, 10.036, 21.946], [9.875, 6.537, 21.941], [1.852, 1.283, 23.697], [9.549, 4.788, 23.757], [2.592, 10.116, 19.476], [6.518, 4.77, 20.126], [8.404, 6.534, 23.334], [5.739, 1.285, 22.235], [9.547, 1.279, 23.752], [8.402, 3.034, 23.339], [0.72, 10.115, 15.183], [1.898, 3.037, 21.744], [3.849, 6.646, 15.983], [7.389, 2.997, 19.61], [7.154, 3.034, 21.752], [6.102, 1.296, 19.924], [9.874, 3.037, 21.948], [8.624, 0.925, 19.569], [7.108, 9.882, 19.605], [9.868, 10.033, 21.936], [7.108, 8.283, 23.702], [2.471, 6.434, 19.558], [1.898, 10.03, 21.743], [1.903, 6.533, 21.744], [2.185, 3.16, 19.648], [10.317, 4.99, 18.216], [4.293, 1.288, 23.756], [6.801, 4.645, 16.43], [3.151, 6.532, 23.332], [2.58, 5.274, 14.77], [1.669, 1.582, 16.691], [7.167, 6.651, 19.638], [6.251, 3.168, 17.918], [0.757, 4.708, 20.082], [10.414, 8.318, 12.105], [0.489, 4.787, 22.229], [5.282, 8.296, 15.921], [1.855, 8.285, 23.701], [1.083, 3.225, 17.919], [5.953, 8.239, 20.125], [8.402, 10.033, 23.333], [7.105, 1.288, 23.711], [7.19, 7.818, 16.678], [1.943, 10.432, 17.716], [4.295, 4.779, 23.751], [0.488, 8.287, 22.226], [5.737, 8.284, 22.232], [4.434, 10.18, 18.092], [6.274, 6.451, 17.78], [8.759, 6.449, 18.298], [8.785, 3.782, 18.526], [0.163, 9.507, 19.268], [7.796, 6.271, 15.496], [9.807, 8.036, 18.544], [0.95, 2.576, 15.094], [9.807, 6.699, 14.053], [9.512, 2.47, 13.516], [9.731, 10.188, 16.157], [3.033, 8.271, 19.897], [10.13, 0.894, 17.443], [3.389, 2.44, 17.137], [0.191, 5.301, 16.284], [5.732, 0.91, 16.137], [0.668, 6.9, 18.763], [4.686, 9.956, 16.318], [2.805, 3.936, 12.615], [7.075, 1.472, 15.158], [4.923, 2.352, 12.191], [1.078, 4.332, 15.152], [7.617, 3.164, 15.335], [1.683, 8.18, 11.851], [5.146, 5.106, 15.668], [9.322, 8.566, 16.788]]}, "structure_after_r2SCAN": {"cell_angstrom": [10.5, 10.5, 29.0], "elements": "O Si Si O O Si Si O O Si O O O O O O Si Si O O O O O Si O O O O O Si O O Si Si Si O O O O O Si O Si O O Si O Si O O O O O O Si Si Si O Si O Si O O O O O Si Si Si O O O O O Hf O O O O O Hf O Hf O Hf O O O O Hf O O O O O Hf O Hf Hf O Hf O O Hf Hf O O O O Hf O O Hf O O Hf Hf O Hf Hf O Hf Hf O O O Hf O O O O Hf O Hf O O Hf Hf O O O O O O Al O Ac Ac Al O O O O O O Al O Al O Al O Al O O", "tags": "10001001011011011111001100001111101001110010110010011001110010110010011122221221212122121122222112222121121211221221121211111121211221122211111111111111111111111111", "positions_angstrom": [[0.915, 2.221, 10.585], [0.858, 0.258, 6.63], [0.683, 7.931, 6.282], [0.767, 7.976, 7.912], [7.354, 1.458, 13.213], [5.648, 7.048, 6.536], [1.409, 3.101, 6.695], [4.598, 5.955, 12.904], [6.904, 7.275, 5.484], [3.583, 2.496, 11.799], [2.895, 7.78, 15.142], [8.52, 2.298, 8.157], [7.182, 1.627, 10.521], [5.819, 10.317, 11.853], [2.857, 6.079, 8.002], [3.76, 10.271, 15.16], [3.089, 5.341, 13.072], [6.39, 1.326, 11.949], [9.048, 5.947, 12.06], [2.64, 9.123, 12.929], [10.346, 3.455, 6.437], [1.143, 9.414, 5.748], [1.766, 9.893, 10.404], [9.735, 9.347, 11.338], [4.306, 6.373, 5.881], [8.108, 4.556, 6.936], [7.948, 8.412, 7.569], [8.141, 2.042, 5.684], [8.163, 9.211, 11.653], [7.864, 2.787, 9.62], [8.978, 0.316, 14.986], [2.067, 7.553, 10.068], [5.36, 6.223, 11.488], [8.178, 8.204, 5.948], [6.613, 9.114, 11.148], [1.36, 10.481, 8.153], [1.685, 6.778, 5.754], [3.417, 2.714, 10.19], [6.477, 9.356, 9.566], [2.055, 6.423, 12.51], [8.206, 0.493, 6.238], [6.148, 6.028, 7.685], [10.689, 0.312, 18.86], [6.993, 0.261, 7.333], [0.445, 4.415, 13.614], [2.627, 9.261, 14.54], [1.627, 2.932, 8.282], [8.802, 3.104, 6.761], [9.935, 9.243, 9.727], [5.395, 8.51, 7.266], [6.852, 3.969, 9.187], [8.757, 3.658, 10.723], [4.228, 6.033, 10.315], [9.749, 0.4, 6.752], [2.838, 5.842, 6.408], [1.936, 3.251, 9.788], [8.224, 5.271, 10.922], [6.626, 5.252, 11.361], [6.639, 9.308, 8.001], [1.596, 1.596, 6.062], [1.376, 0.75, 11.211], [2.412, 4.269, 6.122], [5.913, 7.737, 11.527], [10.384, 0.328, 11.847], [9.667, 7.594, 5.759], [8.064, 9.692, 5.243], [2.745, 6.139, 9.614], [0.899, 9.18, 9.003], [7.376, 5.182, 8.253], [8.299, 5.934, 9.382], [2.584, 1.248, 12.186], [1.832, 4.843, 10.043], [5.243, 6.292, 21.73], [4.913, 8.042, 23.541], [3.764, 9.792, 23.115], [7.722, 4.542, 23.494], [9.019, 8.132, 19.52], [10.166, 8.045, 23.538], [7.764, 9.796, 21.535], [4.005, 1.259, 19.572], [1.1, 1.043, 22.008], [7.574, 9.367, 17.469], [6.357, 4.542, 22.016], [1.298, 1.099, 19.789], [3.767, 2.792, 23.112], [2.469, 4.548, 23.491], [3.968, 4.402, 19.517], [7.77, 6.286, 21.533], [3.713, 6.196, 17.464], [5.372, 1.412, 17.964], [5.24, 2.792, 21.722], [5.239, 9.795, 21.73], [10.491, 6.296, 21.725], [2.468, 1.043, 23.481], [10.165, 4.548, 23.541], [3.149, 9.88, 19.276], [7.055, 4.533, 19.929], [9.02, 6.293, 23.118], [6.355, 1.045, 22.02], [10.163, 1.038, 23.536], [9.018, 2.794, 23.123], [1.209, 9.958, 15.04], [2.515, 2.796, 21.528], [4.318, 6.438, 15.73], [7.909, 2.756, 19.413], [7.77, 2.793, 21.537], [6.653, 1.046, 19.723], [10.491, 2.797, 21.733], [9.184, 0.682, 19.379], [7.664, 9.653, 19.389], [10.485, 9.793, 21.72], [7.724, 8.042, 23.487], [3.012, 6.194, 19.331], [2.515, 9.79, 21.528], [2.519, 6.292, 21.528], [2.763, 2.91, 19.383], [10.831, 4.748, 18.055], [4.909, 1.047, 23.54], [7.229, 4.452, 16.287], [3.767, 6.292, 23.116], [2.93, 5.082, 14.681], [2.142, 1.354, 16.474], [7.716, 6.412, 19.436], [6.738, 2.939, 17.749], [1.352, 4.47, 19.879], [10.635, 8.28, 12.112], [1.106, 4.547, 22.014], [5.762, 8.085, 15.727], [2.472, 8.045, 23.485], [1.548, 3.016, 17.704], [6.525, 8.004, 19.915], [9.018, 9.792, 23.117], [7.721, 1.047, 23.496], [7.654, 7.616, 16.516], [2.474, 10.239, 17.528], [4.911, 4.538, 23.535], [1.104, 8.046, 22.01], [6.353, 8.044, 22.016], [4.945, 9.922, 17.923], [6.764, 6.239, 17.624], [9.266, 6.226, 18.069], [9.292, 3.568, 18.37], [0.698, 9.262, 19.028], [8.189, 6.067, 15.333], [10.341, 7.799, 18.301], [1.369, 2.375, 14.915], [10.233, 6.589, 14.038], [9.792, 2.44, 13.339], [10.182, 10.008, 15.95], [3.566, 8.023, 19.699], [10.64, 0.674, 17.244], [3.83, 2.231, 17.11], [0.578, 5.105, 16.134], [6.162, 0.709, 15.997], [1.184, 6.659, 18.573], [5.148, 9.73, 16.145], [3.025, 3.848, 12.456], [7.501, 1.271, 15.032], [5.118, 2.29, 12.153], [1.452, 4.112, 15.028], [8.062, 2.959, 15.212], [1.888, 8.058, 11.794], [5.587, 4.863, 15.487], [9.817, 8.346, 16.536]]}, "run_times": ["melt and quench of 2 cells with the learned potential PET-MAD, 64 runs (164 atoms): 2,962 to 7,570 s each on 4 vCPUs (AMD EPYC).", "r²SCAN relaxation, 128 runs (164 atoms): 256 to 1,338 s each on 16 vCPUs (AMD EPYC, Intel Xeon).", "HSE06 single point, 4 runs (164 atoms): 573 to 1,251 s each on 16 vCPUs (AMD EPYC, Intel Xeon)."]}